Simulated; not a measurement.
{"formula": "Hf6ZnAl", "space_group": "P4/mmm", "property": "electric field gradients and quadrupole couplings", "method": {"name": "r²SCAN", "program": "dft", "known_error": "In our tests on 74 crystals, 83 quadrupole couplings of various elements lay typically 10% from the measured ones, and within 25% four times in five, though small ones can be far off."}, "notes": ["The gradients are for atoms at rest. Vzz is the tensor's principal value of largest size. A coupling is the size of eQVzz/h, for the isotope's tabulated quadrupole moment Q (Stone, IAEA, INDC(NDS)-0833, 2021). A site's number counts its element's sites in the structure's order.", "Spin–orbit coupling is left out, which can move the gradients at and beside Hf. In our tests it moved some heavy elements' by next to nothing, and Bi's in Bi₂Se₃ by over half."], "caution": "Some of these results are doubtful; see the notes after them.", "values": {"sites": {"Hf1": {"Vzz_1e21_V_per_m2": 2.88, "asymmetry": 0.73, "isotope": "177Hf", "quadrupole_coupling_size_MHz": 234, "highest_NQR_line_MHz": 47.3}, "Hf2": {"Vzz_1e21_V_per_m2": -2.39, "asymmetry": 0.2, "isotope": "177Hf", "quadrupole_coupling_size_MHz": 195, "highest_NQR_line_MHz": 41.6}, "Zn": {"Vzz_1e21_V_per_m2": 0.12, "asymmetry": 0.0, "isotope": "67Zn", "quadrupole_coupling_size_MHz": 0.344, "highest_NQR_line_MHz": 0.103}, "Al": {"Vzz_1e21_V_per_m2": -0.03}}}, "structure": {"cell": {"a": 6.082, "c": 4.308}, "sites": [["Hf", "2e", 0, 0.5, 0.5], ["Hf", "4j", 0.2506, 0.2506, 0], ["Zn", "1b", 0, 0, 0.5], ["Al", "1d", 0.5, 0.5, 0.5]], "relaxed_in": "r²SCAN", "starting_structure": "a calculated one from the Alexandria database"}, "ground_state": {"method": "r²SCAN", "program": "dft", "energy_above_hull_meV_per_atom": 44, "magnetic_order": "none"}, "notes_on_the_results": {"notes": ["By Löwdin's projections, Al's p orbital along the axis of Vzz holds 0.87 electrons, and the two across it 0.89 each on average. These counts move charge from anions to cations, so they compare only between sites with like neighbours, and to about 0.03 electron. In our tests an imbalance of under 0.2 electron followed the gradient poorly.", "At Hf1, Hf2 and Zn, a coarser mesh of k-points may change the gradient by up to a quarter, or by 0.04 × 10²¹ V/m² where it is small.", "At Al the asymmetry comes out as 0.00, with Vzz along c, and 27Al's coupling and highest NQR line as 0.11 and 0.033 MHz. Only Vzz is given as a value, and it shows only that the gradient is near zero, since in a metal so small a one may be mostly the k-mesh's noise."]}, "run_times": {"this_property": ["r²SCAN single point with electric field gradients (8 atoms, 2,560 k-points): 20 s on 16 vCPUs (AMD EPYC).", "r²SCAN single point with electric field gradients (8 atoms, 1,152 k-points): 44 s on 4 vCPUs (AMD EPYC).", "r²SCAN single point (8 atoms, 512 k-points): 28 s on 4 vCPUs (AMD EPYC).", "Together these used 10 vCPU-minutes."]}}